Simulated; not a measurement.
{"formula": "MgGa2O4", "space_group": "Imma", "property": "point defect", "of": {"defect": "Mg vacancy"}, "method": {"name": "r²SCAN supercell at one k-point, searched from several starting structures in PBEsol, corrected for its size, and set against HSE06's band edges", "program": "VASP 6.6.1, with our DFT code for the band edges and the permittivity, and pydefect 0.10.1 for the correction"}, "notes": ["Charges from +4 to −2 were calculated, in a supercell of 84 atoms whose images lie 10.1 Å apart. There, at one mean-value k-point, away from Γ, VASP relaxed 54 defect structures with PBEsol, and then, with r²SCAN, the best at each charge that the defect held. A relaxation stops, often at its first step in the second functional, once it is predicted to gain under 4 meV more in the first or 8 meV in the second, and that gain is counted. One that runs out of steps may have up to 50 meV left. The size correction (after Kumagai and Oba) uses a static permittivity of 9.1 to 10.5 by axis.", "The remaining notes are on the crystal's structure and ground state.", "The gap in r²SCAN is typically 20 to 30% too narrow, by our tests."], "caution": "Some of these results are doubtful; see the notes after them.", "structure": {"cell": {"a": 5.814, "b": 5.898, "c": 8.241}, "sites": [["Mg", "4c", 0.25, 0.25, 0.25], ["Ga", "4a", 0, 0, 0], ["Ga", "4e", 0, 0.25, 0.6347], ["O", "8h", 0, 0.009, 0.2375], ["O", "8i", 0.2359, 0.25, 0.0003]], "relaxed_in": "r²SCAN", "starting_structure": "a calculated one from the Materials Project"}, "values": {"stable_charges": null, "transition_levels": null, "formation_energy_with_fermi_level_at_valence_band_top_eV": null, "formation_energy_with_fermi_level_in_mid_gap_eV": null}, "ground_state": {"method": "r²SCAN", "program": "our DFT code", "energy_above_hull_meV_per_atom": 6, "magnetic_order": "none"}, "notes_on_the_results": {"notes": ["The band edges are HSE06's, by our DFT code, 4.5 eV apart. Aligned by the mean electrostatic potential, HSE06's valence-band top lies 0.83 eV below r²SCAN's, and its conduction-band bottom 0.28 eV above r²SCAN's, whose gap is 3.44 eV with the supercell's settings. Unless it is said below, a deep level stays put while those edges move, so its depth changes by that edge's shift.", "The defect's levels aren't settled, since at a charge of 0 a run didn't finish or didn't settle.", "The study goes on without counting those runs of the defect, so none of the numbers below is settled. As the Fermi level rises through the gap, the defect's charge goes from 0 to −1, then −2. (0/−1) isn't settled: at a charge of 0, a state that holds its hole may be missing. (−1/−2) lies 2.36 eV above the valence-band top and 2.19 eV below the conduction-band bottom: its hole traps itself on a single O (one with 2 Ga and 1 Mg neighbours). That comes from the closed shell's own orbital, counted from the band edge, which avoids the self-interaction that spreads such a carrier. This level moves with that edge, so HSE06's shift is no part of its depth. It isn't known whether the defect can turn positive.", "At a charge of −2, its 6 nearest O (at first 2.04 Å away) move about 0.1 Å outwards. At a charge of −1 the defect has the trapped hole. 79% of its orbital is on one O. The O's 2 bonds to Ga, of 1.80 to 1.89 Å, lengthen by between 0.11 and 0.15 Å, and its bond to Mg, of 1.97 Å, lengthens by 0.10 Å.", "Formation energy, not settled: 3.45 eV with the Fermi level in mid-gap (5.58 eV or less at the valence-band top and −1.01 eV at the conduction-band bottom), under the conditions of growth that favour the defect most, with a chemical potential, counted from the element at 0 K, of −5.17 eV for Mg, in equilibrium with O₂ gas at 1000 K and 1 bar and solid Ga₂O₃ from the Materials Project. Under the conditions that favour it least, it costs 2.81 eV more. Where the energy is below zero, the defect would form until it had moved the Fermi level.", "At a charge of −1 the defect can capture an electron from the conduction-band bottom, which frees 2.19 eV. Its luminescence isn't settled, since its levels aren't, so these numbers are only for information. The atoms then move, by 2.0 amu^½ Å in mass-weighted distance, and give 1.16 eV to phonons, so the emission peaks at 1.03 eV. Of that relaxation, 0.37 eV is the correction for the cell's size, mostly for the ions' polarisation beyond it. The motion and its forces are only those within the cell. By the forces that set off that motion, the phonons' mean energy is 58 meV, and so the Huang–Rhys factor is 20. That makes the band 0.61 eV wide at half its height in the cold, and 0.68 eV at 300 K. The two states' parabolas cross 0.23 eV up, which is the classical barrier to capture without light. Any error in HSE06's gap passes into these energies.", "At a charge of 0 at least one starting structure didn't settle, or rearranged the whole cell, and is left out. At a charge of 0 or above, the vacancy's holes can bond the anions around it in many ways. So further starting structures brought those anions together, or moved one towards the empty site. The most promising new structures, if any, were also relaxed in r²SCAN, and count where it finds them clearly lower. A still lower one isn't ruled out.", "These further numbers aren't settled. States at a charge of +3, +1 and 0 aren't counted, since this method can't put a further, loosely held hole on the same footing as the trapped first one. If they are counted, then by r²SCAN's own states, at +4, +3, +2, +1, 0, −1 and −2, without the trapped one, (+3/+1) lies 0.34 eV above the valence-band top, (+1/0) lies 0.89 eV above the valence-band top and (0/−1) lies 1.46 eV above the valence-band top.", "The remaining notes are on the crystal's structure and ground state.", "The crystal lies 6 meV per atom above another structure of this formula, one from OQMD in space group P4_122."], "on_the_method": {"known_error": "This sort of defect wasn't checked systematically, but donors' levels deeper than 0.1 eV were 0.4 eV from measured ones on average, and anion vacancies' 0.6 eV; formation energies were 0.5 eV off for Schottky and Frenkel pairs, nearly all in halides, and a like calculation of neutral oxygen vacancies was 0.8 eV off."}}, "run_times": {"this_property": ["Our DFT code, r²SCAN single point (14 atoms, 4×4×4 k-mesh): 5 s on 4 vCPUs (Intel Xeon 6975P-C).", "Our DFT code, HSE06 single point with band energies (14 atoms, 48 k-points, bands at 1 k-point): 23 s on 16 vCPUs (AMD EPYC).", "Our DFT code, r²SCAN single point with band energies (14 atoms, 5×5×5 k-mesh, bands at 4 k-points): 8 s on 4 vCPUs (AMD EPYC).", "Our DFT code, r²SCAN DFPT Γ-point phonons, permittivity and Born charges with their ground state (14 atoms, 4×4×4 k-mesh, further k-points of its own for the field's response): 25 s on 16 vCPUs (AMD EPYC).", "pydefect, finite-size charge corrections, 60 runs: 2 to 4 s each on 4 vCPUs, summing to 2.2 min.", "Its runs, timed or not, include those on the perfect crystal, and any on an element, but not those behind its hull of competing phases."]}}